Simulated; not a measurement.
{"material": "amorphous Ta₆₀Zr₄₀ oxide", "nominal_atomic_percent": {"O": 69.7, "Ta": 18.18, "Zr": 12.12}, "how_its_cells_were_made": "The learned potential PET-MAD-S 1.6 cooled 6 melts of about 99 atoms (starting temperature 4100 to 4500 K) at 91 to 99 K/ps, with its pressure corrected to DFT's, to 45% of their starting temperature, and then to 300 K in a few ps. VASP, in r²SCAN+rVV10 without spin, then relaxed each glass's atoms and volume at 0 K. Springs kept the hot anions from pairing. So fast a quench leaves more disorder than a real glass has, and the composition may really crystallise or unmix.", "cell": "Number 5 of 6. One cell's values scatter about the glass's.", "atoms_in_the_cell": {"O": 69, "Ta": 18, "Zr": 12}, "structure": {"method": "A learned potential's quench, last relaxed in r²SCAN+rVV10 by our DFT code.", "cubic_cell_side_angstrom": 11.16, "positions_angstrom": {"O": [[9.65, 7.04, 6.67], [7.37, 5.41, 6.54], [10.59, 1.69, 5.61], [5.61, 10.98, 6.65], [9.41, 7.86, 0.73], [11.03, 0.38, 10.46], [10.91, 9.46, 8.15], [2.39, 3.96, 1.3], [8.03, 0.83, 5.73], [6.76, 8.94, 4.75], [10.95, 5.53, 4.82], [1.25, 11.05, 4.39], [5.02, 2.96, 0.13], [2.39, 7.2, 7.98], [5.16, 10.62, 9.49], [8.59, 7.74, 9.29], [7.75, 0.23, 3.39], [0.99, 1.82, 8.16], [3.22, 4.17, 9.72], [9.05, 1.19, 0.97], [1.5, 6.48, 0.05], [3.31, 1.54, 6.48], [9.14, 3.76, 5.21], [3.18, 9.37, 5.3], [3.12, 6.59, 4.74], [1.7, 3.55, 4.76], [3.44, 9.03, 11.03], [4.84, 6.63, 6.72], [5.81, 5.91, 4.11], [9.27, 5.46, 10.52], [3.19, 1.54, 3.48], [4.2, 3.88, 3.23], [11.13, 6.61, 2.39], [3.9, 0.72, 0.48], [8.35, 6.7, 4.16], [6.35, 0.43, 0.86], [0.6, 8.51, 3.71], [10.61, 1.68, 3.04], [6.77, 5.35, 10.53], [1.26, 7.63, 5.93], [7.2, 9.09, 2.13], [2.9, 10.02, 2.33], [11.11, 6.44, 9.09], [0.42, 3.99, 11.02], [1.02, 4.36, 8.48], [4.11, 1.68, 8.94], [1.58, 1.38, 1.16], [7.36, 6.56, 1.73], [7.18, 1.49, 9.7], [10.02, 9.97, 5.44], [9.43, 3.85, 7.92], [10.92, 3.96, 2.28], [6.47, 8.04, 10.67], [2.24, 5.95, 2.72], [3.47, 4.27, 6.75], [9.64, 0.78, 8.28], [5.06, 11.13, 4.02], [5.59, 4.26, 8.56], [1.77, 10.61, 7.15], [9.73, 2.69, 10.31], [8.45, 10.33, 10.81], [0.72, 9.22, 0.73], [9.77, 10.07, 2.5], [5.59, 3.35, 5.67], [4.9, 7.67, 2.66], [4.64, 5.47, 1.15], [2.25, 10.91, 9.52], [4.14, 8.99, 7.78], [4.18, 6.48, 9.82]], "Ta": [[6.7, 7.55, 3.24], [10.1, 7.76, 8.33], [3.34, 7.72, 6.48], [4.27, 5.84, 3.0], [8.92, 5.68, 5.55], [4.99, 4.83, 10.54], [7.88, 6.84, 11.07], [7.84, 10.71, 1.5], [3.09, 10.79, 3.92], [0.99, 5.22, 1.32], [10.69, 8.51, 1.88], [1.14, 6.73, 4.18], [5.37, 1.12, 10.41], [6.54, 10.77, 5.06], [10.36, 4.36, 9.49], [5.53, 4.81, 6.83], [0.57, 0.1, 8.68], [8.93, 0.87, 10.12]], "Zr": [[3.63, 2.96, 5.04], [2.09, 5.9, 9.4], [4.76, 8.51, 9.79], [0.75, 9.62, 5.7], [3.46, 2.41, 1.64], [9.67, 0.27, 4.18], [2.24, 10.55, 0.4], [9.12, 2.17, 6.77], [2.66, 3.01, 8.12], [10.91, 2.2, 1.02], [3.85, 11.09, 7.73], [11.02, 3.32, 4.27]]}}, "density": {"method": "The volume that VASP's r²SCAN+rVV10 gave after the learned potential's quench.", "known_error": "It was 4% from the measured density (root mean square) in 45 oxide glasses and dense films.", "g_per_cm3": 6.52}, "thermal_conductivity": {"method": "Calculated by the harmonic theory of Allen and Feldman, in r²SCAN+rVV10 without spin, by our plane-wave PAW DFT code. That relaxed the cell's atoms again at its volume, to 0.003 eV/Å, and found its force constants by perturbation theory, at 500 eV and Γ. They were interpolated to 4×4×4 wavevectors, with the long-ranged forces of the Born charges. A mode's diffusivity sums its couplings to the others by the heat flux, and we gave that sum's delta function a Gaussian's standard deviation of 1.1 meV, which is four spacings of the lower half of the modes. The modes have Bose–Einstein statistics, and the structure is frozen at every temperature. Anharmonicity, the long free paths of sound waves, any electrons' heat and a film's interfaces are left out.", "known_error": "It usually reads low, and it failed its check on films. For about 55 bulk oxide glasses at room temperature, it gave a median 0.8 of the measured value, and 0.65 to 1.1 for eight in ten. About a quarter of those were measured as diffusivities, which we multiplied by our own heat capacities. For 19 oxide and nitride films the median was 0.8 too, but that range was 0.5 to 1.6, and it predicted the changes between one laboratory's films no better than assuming none. In–Zn and In–Ga–Zn oxides read 0.45 to 0.75, and no oxide of Hf or Zr could be checked. Other temperatures are nearly unchecked, and the cold values can be much lower still, as Si₃N₄'s was at 100 K.", "cautions": ["Some of these results are doubtful; see the notes after them."], "at_300_k_w_per_m_k": 0.776, "along_x_y_and_z_at_300_k_w_per_m_k": [0.778, 0.767, 0.784], "by_temperature_w_per_m_k": {"100 K": 0.4, "150 K": 0.543, "200 K": 0.646, "250 K": 0.721, "300 K": 0.776, "400 K": 0.848, "500 K": 0.889, "600 K": 0.915}, "notes_on_the_results": {"cautions": ["In this cell, some interpolated modes away from Γ are imaginary, and are left out."]}}, "dielectric_response": {"method": "Perturbation theory in r²SCAN+rVV10 by our DFT code, on a shifted 2×2×2 mesh, with the ions' part from the harmonic modes at Γ. One soft mode can dominate that part in a cell.", "known_error": "These weren't themselves checked against measurements. In 356 oxide cells both constants were a median 2% above those of a method in VASP, whose static constant erred by about 25% against measured oxides. That one was 1.6 to 1.8 times too high for five of nine films with much La or Zr, and only 0.4 to 0.6 of the four highest measured constants, those of Nb₂O₅, SrTa₂O₆, LaLuO₃ and a bismuth borate.", "electronic_dielectric_constant": 4.26, "static_dielectric_constant": 19.8, "mean_born_charges_e": {"O": -2.51, "Ta": 6.17, "Zr": 5.21}}, "run_times": ["r²SCAN+rVV10 relaxation, perturbation theory with a field and Allen–Feldman sums in our DFT code (99 atoms): 586 s on 16 vCPUs (AMD EPYC)."]}